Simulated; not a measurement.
{"formula": "LaSb", "space_group": "Fm-3m", "property": "relaxed structure and ground state", "method": {"name": "rev-vdW-DF2", "program": "VASP 6.6.1", "in_general": "The crystal is relaxed with density functional theory in VASP, a plane-wave PAW code, using rev-vdW-DF2, a nonlocal van der Waals functional, with spin. DFT starts from a learned potential's guess (PET-MAD or PET-OMat) where that lies near the starting structure, and from the starting structure too where the guess goes far. A few collinear magnetic orders are tried wherever a moment survives, and the relaxation keeps the starting symmetry unless such an order lowers it. All this is at 0 K, for perfectly ordered crystals, without zero-point energy, spin–orbit coupling or a Hubbard U. VASP gives the energies, forces and stresses, and our own optimiser moves the atoms and the cell, with the stress corrected for the finite cutoff."}, "values": {"volume_Å3_per_atom": 34.42, "density_g_per_cm3": 6.29, "formation_energy_eV_per_atom": -1.287, "band_gap_eV": 0.0, "magnetic_order": "none"}, "structure": {"cell": {"a": 6.506}, "sites": [["La", "4a", 0, 0, 0], ["Sb", "4b", 0.5, 0.5, 0.5]], "relaxed_in": "rev-vdW-DF2", "starting_structure": "a measured one from the Crystallography Open Database", "before_relaxation": {"space_group": "Fm-3m", "cell": {"a": 6.49}, "sites": [["La", "4a", 0, 0, 0], ["Sb", "4b", 0.5, 0.5, 0.5]]}}, "measured": ["Measured at an unlisted temperature: a = 6.490 Å (Abdusalyamova et al., Journal of the Less-Common Metals 166, 221, 1990; COD 1537613). The relaxed volume is 0.7% larger."], "notes_on_the_results": {"notes": ["Relaxed LaSb: space group Fm-3m, 2 atoms in the primitive cell, 34.42 Å³ per atom, 6.29 g/cm³", "Neighbours: La has 6 Sb at 3.25 Å [octahedron]. Sb has 6 La at 3.25 Å [octahedron].", "Formation energy: −1.287 eV per atom, from double hcp La (space group P6_3/mmc) and rhombohedral Sb (space group R-3m).", "Magnetism: no moments. No lower state came from starting with parallel spins.", "Band gap (rev-vdW-DF2): none, as the valence and conduction bands overlap, by at least 0.38 eV. The density of states at the Fermi level, averaged over about 0.1 eV, is 0.12 per eV per atom."]}, "run_times": {"this_calculation": ["VASP, rev-vdW-DF2 single point, 3 runs (2 atoms, light settings): from 16 s (8×8×8 k-mesh) to 32 s (8×8×8 k-mesh, spin-polarised) on 16 vCPUs, summing to 66 s.", "The learned potential PET-OMat, finite-difference Hessian to precondition DFT's relaxation, 2 runs (2 atoms): 8 s each on 4 vCPUs (Intel Xeon).", "VASP, rev-vdW-DF2 relaxation, 2 runs (2 atoms): 62 s (9×9×9 k-mesh, 4 steps) and 95 s (12×12×12 k-mesh, 3 steps) on 16 vCPUs (Intel Xeon).", "VASP, rev-vdW-DF2 single point with band energies (2 atoms, 9×9×9 k-mesh, bands at 259 k-points): 64 s on 16 vCPUs (Intel Xeon).", "Together these used 78 vCPU-minutes."]}}